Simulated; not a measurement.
{"formula": "LaScNi17", "space_group": "R3m", "property": "magnetocrystalline anisotropy and orbital moments", "method": {"name": "r²SCAN with spin–orbit coupling, in the projected form, by second variation, summed by tetrahedra, without the spins' canting", "program": "dft", "known_error": "On 20 ferromagnetic metals in our tests, given their measured structures and orders, it had the measured easy direction for 16 and the anisotropy constant within a factor of two for 10, but another order can reverse its sign. r²SCAN has no unique form for spins that can tilt. On 60 random magnets with small cells, in the DFT code but with smearing, older PAW data and coarser k-meshes, the spin–orbit part in its multicollinear form, which we trust less, differed from the projected form's by a median of 21%, and had the other sign for 6."}, "notes": ["The anisotropy field is 2K/M, the magnetic hardness is √(K/μ₀M²), and the bound on the energy product is for a coercivity as large as that field.", "The anisotropy is for 0 K, and includes the dipolar energy. We haven't tested the orbital moments against measurements.", "An element's sites are numbered as they come in the structure.", "The remaining notes are on the crystal's structure and ground state.", "r²SCAN can give a metal moments that are too large, or that the real one lacks, and can choose the wrong order."], "structure": {"cell": {"a": 8.222, "c": 11.939}, "sites": [["La", "3a", 0, 0, 0.001], ["Sc", "3a", 0, 0, 0.3229], ["Ni", "3a", 0, 0, 0.5561], ["Ni", "3a", 0, 0, 0.7534], ["Ni", "9b", 0.1663, 0.8337, 0.4899], ["Ni", "9b", 0.1683, 0.8317, 0.8376], ["Ni", "9b", 0.1697, 0.8303, 0.1454], ["Ni", "18c", 0.0431, 0.3735, 0.3235]], "relaxed_in": "r²SCAN", "starting_structure": "a calculated one from the Alexandria database"}, "values": {"anisotropy_constant_MJ_per_m3": 0.51, "anisotropy_energy_meV_per_magnetic_atom": 0.044, "easy_axis": "c", "direction_is_clear_of_the_k_point_error": true, "anisotropy_field_T": 2.8, "magnetic_hardness_parameter": 1.77, "bound_on_the_energy_product_kJ_per_m3": 40, "spin_magnetisation_T": 0.45, "orbital_moments_μB": {"spins along c": {"La": -0.01, "Sc": -0.008, "Ni1": 0.065, "Ni2": 0.06, "Ni3": 0.042, "Ni4": 0.039, "Ni5": 0.038, "Ni6": 0.05}, "spins along a": {"La": -0.009, "Sc": -0.006, "Ni1": 0.053, "Ni2": 0.052, "Ni3": 0.037, "Ni4": 0.042, "Ni5": 0.042, "Ni6": 0.043}}}, "ground_state": {"method": "r²SCAN", "program": "dft", "energy_above_hull_meV_per_atom": 38, "magnetic_order": "ferromagnetic"}, "notes_on_the_results": {"notes": ["Spin–orbit coupling is added to the collinear state by second variation. In r²SCAN the spin moments within atomic spheres are La −0.11, Sc −0.14, Ni1 0.68, Ni2 0.64, Ni3 0.64, Ni4 0.58, Ni5 0.58, Ni6 0.65 μB.", "The easy axis is c. Spins at right angles to it, along a, cost 0.044 meV per magnetic atom more, so K = 0.51 MJ/m³, to within about 0.03 from the k-points and how they are summed.", "In meV per magnetic atom, the energy along a less that along c is made of +0.045 from spin–orbit coupling in second variation with smearing, −0.003 from removing the smearing and +0.001 from the dipolar fields between the atoms (without a sample's shape). Half the change in each element's spin–orbit energy is La +0.003, Sc +0.000, Ni +0.042. That splits what two elements cause together equally between them, and would add up to the first part if second order were exact.", "Orbital moments are means over a site's atoms, projected on orthogonalised (Löwdin) atomic orbitals, in second variation, and positive where parallel to the atom's spin.", "The dipolar part is summed over the spin density of the run without spin–orbit coupling. It leaves out each atom's field on itself, taking an atom to be all the points that lie nearest to it.", "In its projected form, r²SCAN sees the spin density only along the direction that is being tested, so a tilt of the spins away from that direction has no exchange field. Symmetry lets the spins cant when they lie along some of these directions. The projected form leaves out the energy of that canting, which can exceed the whole anisotropy, and reverse its sign.", "The finest k-mesh has 1,400 points. The directions' energies are summed on it by tetrahedra, which have no smearing but converge more slowly with the k-mesh. The density, the spin and orbital moments and the elements' shares have a Gaussian smearing of 0.1 eV. The PAW data and the cutoff, of 528 eV, are the defaults of the DFT code."]}, "run_times": {"this_property": ["r²SCAN single point (19 atoms, 175 k-points, spin-polarised): 74 s on 8 vCPUs (Intel Xeon).", "NumPy and SciPy, dipolar sum over the spin density: 11 s on 8 vCPUs (Intel Xeon).", "r²SCAN single point with force-theorem magnetic anisotropy, continued from the converged state (19 atoms, 175 k-points, 1,400-point k-mesh for the non-self-consistent bands, spin-polarised): 17 min on 8 vCPUs (Intel Xeon).", "Together these used 2.4 vCPU-hours."]}}